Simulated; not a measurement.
{"title": "HBr replacing OH on (*C)₃Si(OH), on 4H-SiC(0001), with one OH on each top Si atom", "sort": "exchange of an end group", "process": "chemical etching, by neutral molecules or atoms in a vacuum, with no ions, light or solvent", "equation": "(*C)₃Si(OH) + HBr(g) → (*C)₃SiBr + H₂O(g)", "notation": "A star marks an atom that is bound to the rest of the solid, a dot a dangling bond, and (g) one molecule or atom in the gas.", "surface": "4H-SiC(0001), with one OH on each top Si atom.", "molecules": ["HBr, hydrogen bromide"], "series": [{"series": "A molecule breaks one of a surface atom's bonds (the proton's relay: none; the surface: 4H-SiC(0001), with one OH on each top Si atom; the site: 1; the bond: to OH; the atom's end groups: (OH); the atom's bonds to the solid: 3)", "what_changes": "the etchant", "here": "HBr"}, {"series": "A molecule breaks one of a surface atom's bonds (the etchant: HBr; the proton's relay: none; the atom's end groups: (OH); the atom's bonds to the solid: 3; the kind of bond: an end group's)", "what_changes": "the surface and its site", "here": "4H-SiC(0001), with one OH on each top Si atom; site 1; (*C)₃Si(OH); bond to OH"}], "method": {"slab": "The slab was cut from the bulk crystal, with 4 bilayers and an H-capped back. The lowest bilayer and its H are held. The best arrangements from annealing with the learned potential PET-MAD-S were at most 0.01 eV lower in DFT. For this record DFT relaxed all but the 36 held atoms of the slab's 132 (Si₄₈C₄₈H₂₄O₁₂), in a periodic cell of 10.65 by 10.65 Å at 120° (0.98 nm²) that is 27.5 Å high. The cell's sides and the held atoms' places were set beforehand, with our DFT code, another plane-wave PAW code.", "dft": "Plane-wave PAW DFT in VASP 6.6.1, with a cutoff of 500 eV, the Γ point alone, Gaussian smearing of 0.01 eV and a dipole correction. Each gas is one molecule in a box, at the same cutoff. The PAW datasets are VASP's Br_GW, C_GW_new, H_GW, O_GW_new and Si, whose projectors are applied in real space on slabs. Structures were converged on r²SCAN+rVV10's own forces, to 0.03 eV/Å unless a doubt says otherwise, by our optimiser, in which a learned potential only chooses the next point. Each energy is then a single point from a fresh start, with its total moment held at a whole number. Where a closed shell on a slab had orbitals that polarise easily, or a narrow gap, a start with opposed moments was tried too, and a triplet if that won, if the gap was narrow or, in r²SCAN+rVV10, if one atom had filled and empty levels close together. A molecule with a small gap was tried at other total moments. Other methods began from r²SCAN+rVV10's moments, and on a slab kept an open shell's total. The lowest state is given, and that search can miss a lower one. The values in HSE06-D3(BJ), rev-vdW-DF2 and RPBE are such single points on r²SCAN+rVV10's structures, and not those methods' own minima or saddles. RPBE has no dispersion term, so can put a state that dispersion binds, as it does a large adsorbed molecule, far too high. Short launches in RPBE start each run, seed its spins, and print the charges of r²SCAN+rVV10's orbitals, which they then hold still. Their energies and forces, of which VASP can warn, aren't used. HSE06's exact exchange is on VASP's coarser grid (PRECFOCK = Fast), which by an estimate puts about 1% of such cases off by 0.02 to 0.05 eV, or over 10% of a small value.", "search": "Paths were searched with the potential PET-MAD (PET-MAD-S 1.6, learned from r²SCAN without spin), with D3(BJ) added. From 1 choice of reacting atoms it relaxed 179 poses with the bonds half made, tried to climb from 26 of them to saddles, and drove the bonds from 16 other starts, and found 42 paths, repeats included. 5 of the lowest paths were then tried in DFT. The record gives one that runs downhill from the gas if there is one, and otherwise the lowest, preferring those without side reactions. Each saddle has a negative curvature in DFT, and was followed down on both sides. A lower path, or another reaction altogether, may exist. Any barrier between the gas and the path's start wasn't searched for in DFT. Beside those counts, a second search from 40 new starts, with another learned potential, offered DFT two further paths. The lowest product was also sought by a second search, from new starts. Adsorbed forms were then sought again, by 114 relaxations on PET-MAD, this time also keeping those in which a proton passes to a base. DFT relaxed 1 of the new forms.", "clusters": "A value “on a cluster” is the slab's in HSE06-D3(BJ), plus the named method's less HSE06-D3(BJ)'s on C10H27BrOSi7, which is cut from each structure around the reacting atoms, with H on its 25 cut bonds. A gas is its own cluster. Those runs are PySCF's, all-electron and scalar-relativistic (X2C), with density fitting and no counterpoise correction. The functionals are in x2c-TZVPPall with added diffuse functions, and the VV10 and rVV10 terms are evaluated on densities that were converged without them. Whatever the cluster leaves out, such as most of a molecule's binding by dispersion, stays the hybrid's. As a test of the cut, the change from r²SCAN+rVV10 to HSE06-D3(BJ) in the reaction energy differs by 0.09 eV between cluster and slab, or 18% of that value. In six steps of deposition, ωB97M-V's values on a cluster lay a mean 0.07 eV (6%) from its values on the whole slab in our DFT code, mostly binding more, and 0.19 eV (25%) for one adsorption.", "zero_point_terms": "They are harmonic, from the vibrations of 8 atoms at and around the reacting bonds, with all the others held. DFT's are from central differences of 0.03 Å, which soften the turning of an X–H, so that a free H₂'s or HF's reads up to about 200i cm⁻¹. "}, "known_errors": ["Where 17 saddles from the same search were set against experiments, mostly for small molecules on silicon and metals, r²SCAN+rVV10's energy from the gas was off by 0.38 eV on average (70% of their mean size), and too low in 16. Against seven measured activation energies of eliminations from silanes, halodisilanes and germanes in the gas, r²SCAN+rVV10 with zero-point terms was off by 0.18 eV on average (8%), and missed our mark on the changes between like reactions (0.28 eV off, or about 100% of their mean size). On those molecules ωB97M-V (7%) and CCSD(T) (5%) met our marks. The highest step of one atom's removal didn't predict the measured activation energies of eight whole etches of Si and SiO₂, and missed our mark. Three of those, all by halogens or their atoms, had a stage for which no path to a stable product was found, and the other five were off by 0.8 eV on average (about 80%). These checks, and any counts of repeated searches, are from calculations in our DFT code, another code. The quickest 26 of 28 steps that were searched afresh in both codes had the same sort of outcome, though in one a search found only a part of the path. Their r²SCAN+rVV10 barriers and other energies differed by a mean 0.018 eV (under 2%), and by at most 0.05 eV but for two reaction energies (0.13 and 0.28 eV), whose searches probably found different products. The other 2 weren't compared.", "In a random 44 steps with a whole barrier, a harder search from another seed moved that by a mean 0.04 eV (3%), and lowered no highest saddle by over 0.05 eV, but in two it found only a barrier 0.3 or 0.5 eV (5 or 48%) higher. Of eight with a partial or stray path, it lowered one by 1.05 eV (75% of those barriers' mean). Of 11 with no barrier, it gave a saddle in one. ", "Energies are electronic ones, extrapolated to no smearing, with no zero-point, thermal or entropy terms and no spin–orbit coupling. They hold for this slab and coverage, and the slab's size wasn't varied for this case.", "A lower adsorbed form may still lie nearby. "], "doubts": ["The full, ordered layer is an idealised ending. It ends on a hexagonally stacked bilayer, which is one of this polytype's two sorts of terrace.", "Some of these results are doubtful; see the notes after them."], "reacting_bonds": {"mechanism_searched": "The reacting Si atom gains Br, and the O atom from which it parts gains H.", "site_and_mechanism": "directly", "bonds_to_form": ["Si85–Br133", "O109–H134"], "bonds_to_break": ["Br133–H134", "Si85–O109"]}, "outcome": "One saddle was found on the path.", "values": [{"quantity": "barrier, for a later part of the step", "definition": "The energy of the saddle less that of the adsorbed complex. The path itself starts 0.08 eV above the latter, and no barrier between those two was calculated.", "eV": {"r²SCAN+rVV10": 2.54, "HSE06-D3(BJ)": 2.54, "rev-vdW-DF2": 2.41, "RPBE": 2.26, "ωB97M-V on a cluster": 2.63}, "agreement": "The slab's 3 methods with dispersion span 0.13 eV, or 5% of r²SCAN+rVV10's value.", "zero_point_term_to_add_eV": {"r²SCAN+rVV10": 0.06}}, {"quantity": "saddle's energy from the gas, for a later part of the step", "definition": "The energy of the saddle less that of the reactants apart. It's negative where the saddle lies below the gas's level.", "eV": {"r²SCAN+rVV10": 2.23, "HSE06-D3(BJ)": 2.21, "rev-vdW-DF2": 2.12, "RPBE": 2.31, "ωB97M-V on a cluster": 2.36}, "agreement": "The slab's 3 methods with dispersion agree on the sign, and span 0.11 eV, or 5% of r²SCAN+rVV10's value. RPBE, without dispersion, has the same sign as r²SCAN+rVV10.", "zero_point_term_to_add_eV": {"r²SCAN+rVV10": 0.11}}, {"quantity": "reverse barrier, for a part of the step", "definition": "The energy of the saddle less that of the path's end.", "eV": {"r²SCAN+rVV10": 2.21, "HSE06-D3(BJ)": 2.33, "rev-vdW-DF2": 2.13, "RPBE": 1.72, "ωB97M-V on a cluster": 2.35}, "agreement": "The slab's 3 methods with dispersion span 0.20 eV, or 9% of r²SCAN+rVV10's value.", "zero_point_term_to_add_eV": {"r²SCAN+rVV10": -0.03}}, {"quantity": "largest rise, for a part of the step", "definition": "Each method's own largest rise from one state to a later one, between the reactants and the products, among the states that it calculated. In r²SCAN+rVV10 it's from the adsorbed complex to the saddle.", "eV": {"r²SCAN+rVV10": 2.54, "HSE06-D3(BJ)": 2.54, "rev-vdW-DF2": 2.41, "RPBE": 2.31, "ωB97M-V on a cluster": 2.63}, "agreement": "The slab's 3 methods with dispersion span 0.13 eV, or 5% of r²SCAN+rVV10's value.", "zero_point_term_to_add_eV": {"r²SCAN+rVV10": 0.06}}, {"quantity": "adsorption energy", "definition": "The energy of the adsorbed complex less that of the reactants apart. It's negative where the gas binds, before it reacts. Only places near the reacting sites were searched.", "eV": {"r²SCAN+rVV10": -0.32, "HSE06-D3(BJ)": -0.33, "rev-vdW-DF2": -0.28, "RPBE": 0.05, "ωB97M-V on a cluster": -0.27}, "agreement": "The slab's 3 methods with dispersion agree on the sign, and span 0.05 eV, or 16% of r²SCAN+rVV10's value. RPBE, without dispersion, has the opposite sign to r²SCAN+rVV10.", "zero_point_term_to_add_eV": {"r²SCAN+rVV10": 0.05}}, {"quantity": "reaction energy", "definition": "The energy of the products apart less that of the reactants apart. It's negative where the step releases energy. The surface after was relaxed from this path's end, and may not be in its lowest form.", "eV": {"r²SCAN+rVV10": 0.52, "HSE06-D3(BJ)": 0.32, "rev-vdW-DF2": 0.45, "RPBE": 0.67, "ωB97M-V on a cluster": 0.44}, "agreement": "The slab's 3 methods with dispersion agree on the sign, and span 0.20 eV, or 38% of r²SCAN+rVV10's value. RPBE, without dispersion, has the same sign as r²SCAN+rVV10.", "zero_point_term_to_add_eV": {"r²SCAN+rVV10": 0.03}}, {"quantity": "reaction energy before anything leaves", "definition": "The energy of the path's end less that of the reactants apart.", "eV": {"r²SCAN+rVV10": 0.02, "HSE06-D3(BJ)": -0.12, "rev-vdW-DF2": 0.0, "RPBE": 0.59, "ωB97M-V on a cluster": 0.0}, "agreement": "The slab's 3 methods with dispersion lie on both sides of zero, and span 0.14 eV.", "zero_point_term_to_add_eV": {"r²SCAN+rVV10": 0.13}}, {"quantity": "desorption energy of what leaves", "definition": "The energy of the products apart less that of the path's end. It includes the surface's relaxation afterwards, and no barrier to it was searched for.", "eV": {"r²SCAN+rVV10": 0.5, "HSE06-D3(BJ)": 0.44, "rev-vdW-DF2": 0.45, "RPBE": 0.08, "ωB97M-V on a cluster": 0.43}, "agreement": "The slab's 3 methods with dispersion agree on the sign, and span 0.06 eV, or 12% of r²SCAN+rVV10's value. RPBE, without dispersion, has the same sign as r²SCAN+rVV10.", "zero_point_term_to_add_eV": {"r²SCAN+rVV10": -0.1}}], "notes": ["A separate search over sites and conformers found no product of this equation alone that lies more than 0.05 eV below this path's.", "The first search's path had its top at +2.23 eV from the reactants apart in r²SCAN+rVV10, and a saddle at which none of the step's bonds was clearly changing. So the search was repeated from another seed. That gave a path whose saddles and end reach +2.23 eV, and whose reaction energy, with any further reactions, is +0.52 eV. It was less sound or not clearly better, so this record gives the first. The first's reaction energy is +0.52 eV.", "No rate is given, since the barrier or the vibrations that were calculated don't support one."], "states": {"about": "All of these are r²SCAN+rVV10's, unless a key names another method. An atom's number is its place in the cell, and a bonded neighbour is any atom within about 1.3 times the sum of the covalent radii, which at a saddle can be a mere contact. Energies count from the surface before the step, with any arriving gas far away. An imaginary wavenumber is from DFT's curvature along a direction that the optimiser's model gave, so its size is roughly a lower limit. Stiff vibrations are the harmonic ones above 1300 cm⁻¹, of the atoms around the reacting bonds alone. A slab's gap and edges are those of the whole thin slab at its k-points, surface states and underside included, so they aren't the material's own. Where a molecule has no bound empty level, its LUMO is a state of its box. The dipole is the whole cell's, and is positive where its positive end is on top. Bader's charges are from VASP's smooth valence density, in basins that critic2 found, and in tests lay up to 0.23 e from those of our DFT code (about 6% of Si's, and 10% of H's). ", "in_order": [{"state": "the surface before the step", "is": "a minimum", "lengths_Å": {"Si85–O109": 1.65}, "stiff_vibrations_per_cm": [3648], "bonded_neighbours_Å": {"Si85": "O109 1.65, C73 1.87, C83 1.88, C82 1.88", "O109": "H110 0.97, Si85 1.65"}, "bader_charges_e": {"Si85": 2.89, "O109": -1.47}, "gap_eV": {"r²SCAN+rVV10": 2.78, "HSE06-D3(BJ)": 3.38}, "band_edges_from_the_vacuum_eV": {"r²SCAN+rVV10": {"highest_filled": -5.79, "lowest_empty": -3.01}, "HSE06-D3(BJ)": {"highest_filled": -6.29, "lowest_empty": -2.91}}, "dipole_e_Å": -0.86}, {"state": "the arriving gas", "is": "a molecule of HBr", "lengths_Å": {"Br133–H134": 1.42}, "stiff_vibrations_per_cm": [2650], "bonded_neighbours_Å": {"Br133": "H134 1.42", "H134": "Br133 1.42"}, "bader_charges_e": {"Br133": -0.13, "H134": 0.13}, "homo_lumo_gap_eV": {"r²SCAN+rVV10": 6.77, "HSE06-D3(BJ)": 7.31}}, {"state": "the adsorbed complex", "is": "a minimum off the path, the lowest that was found with the gas whole, which may lie at another site", "energy_eV": -0.32, "lengths_Å": {"Br133–H134": 1.45, "H134–O109": 1.76, "Br133–H118": 2.83}, "stiff_vibrations_per_cm": [2227, 3509], "bonded_neighbours_Å": {"O109": "H110 0.98, Si85 1.67", "H118": "O117 0.97", "Br133": "H134 1.45", "H134": "Br133 1.45"}, "bader_charges_e": {"O109": -1.48, "H118": 0.66, "Br133": -0.28, "H134": 0.25, "sum over the atoms from the gas": -0.03}, "gap_eV": {"r²SCAN+rVV10": 2.78, "HSE06-D3(BJ)": 3.38}, "dipole_e_Å": -1.13}, {"state": "the path's start", "is": "a minimum", "energy_eV": -0.24, "lengths_Å": {"Si85–Br133": 4.31, "O109–H134": 1.16, "Br133–H134": 1.73, "Si85–O109": 1.71}}, {"state": "the saddle", "is": "a saddle", "energy_eV": 2.23, "lengths_Å": {"Si85–Br133": 4.84, "O109–H134": 0.98, "Br133–H134": 2.16, "Si85–O109": 3.82}, "angles_deg": {"H134–Br133–Si85": 54, "O109–Si85–Br133": 40, "Br133–H134–O109": 160, "Si85–O109–H134": 92}, "stiff_vibrations_per_cm": [1521, 3320, 3761], "bonded_neighbours_Å": {"Si85": "C82 1.81, C73 1.81, C83 1.81", "O109": "H110 0.96, H134 0.98", "Br133": "none", "H134": "O109 0.98"}, "bader_charges_e": {"Si85": 2.65, "O109": -1.32, "Br133": -0.69, "H134": 0.65}, "gap_eV": {"r²SCAN+rVV10": 1.78, "HSE06-D3(BJ)": 2.42}, "dipole_e_Å": -1.86}, {"state": "the path's end", "is": "a minimum", "energy_eV": 0.02, "lengths_Å": {"Si85–Br133": 2.27, "O109–H134": 0.96, "Br133–H134": 3.09, "Si85–O109": 4.82}, "stiff_vibrations_per_cm": [1628, 3458, 3808], "bonded_neighbours_Å": {"Si85": "C82 1.87, C73 1.87, C83 1.87, Br133 2.27", "O109": "H134 0.96, H110 0.98", "Br133": "Si85 2.27", "H134": "O109 0.96"}, "bader_charges_e": {"Si85": 2.7, "O109": -1.28, "Br133": -0.67, "H134": 0.63}, "gap_eV": {"r²SCAN+rVV10": 2.76, "HSE06-D3(BJ)": 3.36}, "dipole_e_Å": -0.91}, {"state": "the surface after the step", "is": "a minimum", "lengths_Å": {"Si85–Br133": 2.27}, "bonded_neighbours_Å": {"Si85": "C73 1.87, C83 1.87, C82 1.87, Br133 2.27", "Br133": "Si85 2.27"}, "bader_charges_e": {"Si85": 2.7, "Br133": -0.66}, "gap_eV": {"r²SCAN+rVV10": 2.76, "HSE06-D3(BJ)": 3.37}, "band_edges_from_the_vacuum_eV": {"r²SCAN+rVV10": {"highest_filled": -5.96, "lowest_empty": -3.2}, "HSE06-D3(BJ)": {"highest_filled": -6.46, "lowest_empty": -3.09}}, "dipole_e_Å": -0.96}, {"state": "the leaving gas", "is": "a molecule of H₂O", "lengths_Å": {"O109–H134": 0.96}, "stiff_vibrations_per_cm": [1629, 3779, 3883], "bonded_neighbours_Å": {"O109": "H134 0.96, H110 0.96", "H134": "O109 0.96"}, "bader_charges_e": {"O109": -1.22, "H134": 0.6}, "homo_lumo_gap_eV": {"r²SCAN+rVV10": 7.2, "HSE06-D3(BJ)": 7.96}}]}, "structures": {"about": "Positions in Å of the reacting groups and the atoms that hold them, with the vacuum along +z. The minima and saddles are r²SCAN+rVV10's. The slab is periodic in its plane, so two bonded atoms may be printed a cell apart.", "the path's start": "C73 -0.89 4.60 14.71; C82 -3.55 3.08 14.64; C83 -3.55 6.17 14.64; Si85 -2.69 4.63 15.21; O109 -2.88 4.74 16.90; H110 -3.74 5.21 17.15; Br133 -1.30 4.41 19.28; H134 -2.24 4.55 17.84", "the saddle": "C73 -0.87 4.61 14.70; C82 -3.57 3.06 14.70; C83 -3.56 6.17 14.65; Si85 -2.67 4.62 14.93; O109 -3.26 3.30 18.46; H110 -4.07 3.75 18.21; Br133 -0.69 4.79 19.34; H134 -2.60 3.92 18.84", "the path's end": "C73 -0.88 4.60 14.68; C82 -3.55 3.07 14.71; C83 -3.55 6.17 14.70; Si85 -2.66 4.62 15.27; O109 -4.02 1.79 18.92; H110 -4.61 2.28 18.31; Br133 -2.61 4.66 17.54; H134 -3.63 2.48 19.47"}, "notes_on_the_results": {"doubts": ["At the path's start Br133–H134 parted already. No saddle was located for that, and one may lie higher.", "At the saddle none of the step's own bonds is clearly forming or breaking: each is either well beyond a bond's length or little changed by the unstable mode, in which O109 moves most. So it's either a very loose saddle or that of another motion on the way, such as a group's turning. Values that rest on it are this path's, and a better path may lie lower."]}, "run_times": ["search for the step's paths with the learned potential PET-MAD and D3(BJ), 2 runs (134 atoms): 3,977 to 9,086 s each on 16 vCPUs (AMD EPYC).", "starts for a second search with the learned potential PET-MAD and D3(BJ), 2 runs (134 atoms): 464 to 596 s each on 8 vCPUs (AMD EPYC).", "searches for saddles and their ends with a learned potential, and not DFT, 2 runs (134 atoms): 84 to 91 s each on one shared H100.", "single points on a second search's paths with the learned potential PET-MAD and D3(BJ), 2 runs (134 atoms): 49 to 118 s each on 4 vCPUs (AMD EPYC).", "search for the lowest product with the learned potential PET-MAD and D3(BJ) (134 atoms): 392 s on 16 vCPUs (AMD EPYC).", "first guesses at the step's saddles with the learned potential PET-MAD and D3(BJ) (134 atoms): 452 s on 16 vCPUs (AMD EPYC).", "relaxations with a learned potential, and not DFT (131 atoms): 16 s on one shared H100.", "checks of the proposed structures with the learned potential PET-MAD and D3(BJ) (134 atoms): 33 s on 8 vCPUs (AMD EPYC).", "search for adsorbed complexes with the learned potential PET-MAD and D3(BJ) (134 atoms): 920 s on 16 vCPUs (Intel Xeon).", "single points of a molecule or a capped cluster in HSE06-D3(BJ), ωB97M-V, r²SCAN+rVV10, in a triple-zeta basis, in PySCF, 5 runs (43 to 46 atoms): 430 to 656 s each on 32 vCPUs (AMD EPYC, Intel Xeon).", "single points of a molecule or a capped cluster in HSE06-D3(BJ), ωB97M-V, r²SCAN+rVV10, in a triple-zeta basis, in PySCF, 2 runs (2 to 3 atoms): 10 to 13 s each on 8 vCPUs (AMD EPYC)."]}